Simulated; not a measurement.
{"formula": "Ac2PaN4", "space_group": "Pbam", "property": "band gap", "method": {"name": "HSE06, without phonons or spin–orbit coupling", "program": "dft", "known_error": "We have no test on such magnets, and in our tests on 44 magnetic insulators of 3d metals HSE06 missed the measured gap by 0.7 eV on average."}, "notes": ["The least direct gap is taken within one spin.", "HSE06 with spin–orbit coupling isn't set up here for magnets.", "Spin–orbit coupling, which is left out, may change this gap.", "Coordinates of k are in the reciprocal axes of the conventional cell.", "The remaining notes are on the crystal's structure and ground state.", "Few compounds of Pa have been made, so a missing competing phase is likelier than usual.", "DFT can miss strong correlation in the 5f bands of protactinium, so the real states at the Fermi level may be quite different."], "caution": "The crystal's structure or ground state is in some doubt; see the notes after the results.", "structure": {"cell": {"a": 6.321, "b": 10.703, "c": 3.715}, "sites": [["Ac", "4g", 0.0578, 0.3244, 0], ["Pa", "2b", 0, 0, 0.5], ["N", "4g", 0.2212, 0.0423, 0], ["N", "4h", 0.1396, 0.8142, 0.5]], "relaxed_in": "r²SCAN", "starting_structure": "a calculated one from the Alexandria database"}, "values": {"band_gap_eV": 0.1, "gap_type": "indirect", "valence_top_at": "zone-boundary point k = (0, 0.5, 0.5)", "conduction_bottom_at": "zone-boundary point k = (0.5, 0.5, 0.5)", "least_direct_gap_eV": 0.45, "least_direct_gap_at": "zone-boundary point k = (0, 0.5, 0.5)", "band_gap_with_spin_orbit_eV": null, "sizes_of_the_largest_moments_within_atomic_spheres_μB": {"N": 0.33, "Pa": 0.14}}, "ground_state": {"method": "r²SCAN", "program": "dft", "energy_above_hull_meV_per_atom": 54, "band_gap_eV": 0.0, "band_gap_with_spin_orbit_eV": 0.0, "magnetic_order": "ferromagnetic", "kind_of_order_is_decided_in_this_method": false}, "notes_on_the_results": {"notes": ["Both edges belong to the minority spin.", "The remaining notes are on the crystal's structure and ground state.", "The magnetic order is undecided, since the lowest states are too close to rank with confidence. DFT often gives a metal weak moments that the real one lacks, so this one's may not be real.", "Spin–orbit coupling takes the ground state's density of states at the Fermi level from 0.55 to 0.69 per eV per atom.", "Spin–orbit coupling takes the ground state's largest spin moment from 0.22 to 0.10 μB."]}, "run_times": {"this_property": ["HSE06 single point with band energies, 4 runs (14 atoms, 64 k-points, spin-polarised): from 15 min (bands at 4 k-points) to 31 min (bands at 10 k-points) on 32 vCPUs (Intel Xeon), summing to 97 min.", "PBEsol+U single point (14 atoms, 18 k-points, spin-polarised): 24 s on 4 vCPUs (Intel Xeon).", "HSE06 single point (14 atoms, 64 k-points, spin-polarised): 8.8 min on 16 vCPUs (Intel Xeon).", "Together these used 54 vCPU-hours."]}}